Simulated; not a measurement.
{"formula": "ScGa3N4", "space_group": "Cm", "property": "dielectric response", "method": {"name": "r²SCAN perturbation theory, at 0 K", "program": "dft"}, "notes": ["The indices and the reflectance, at normal incidence, hold well below the gap and above the vibrations, and the polarisability is by Clausius and Mossotti's relation. A single permittivity is a mean over directions, and the single index and the reflectance follow from the mean electronic permittivity. The principal indices are listed lowest first, and the birefringence is their spread.", "Tensors have x along a and y in the plane of a and b, and a Born tensor is that of the atom at its site's listed position, with a row for each direction of the field. An element's sites are numbered in the structure's order.", "The listed frequencies are harmonic, at Γ and transverse, with each degenerate set given once. Stability away from Γ wasn't calculated.", "The static permittivity is for a cell that keeps its shape, so it leaves out any part from a piezoelectric strain.", "The remaining notes are on the crystal's structure and ground state.", "The gap in r²SCAN is typically 20 to 30% too narrow, by our tests."], "caution": "Some of these results are doubtful; see the notes after them.", "values": {"static_permittivity": 11.0, "electronic_permittivity": 5.77, "ionic_permittivity": 5.23, "refractive_index": 2.4, "principal_refractive_indices": [2.388, 2.399, 2.42], "birefringence": 0.032, "reflectance_below_the_gap": 0.17, "electronic_polarisability_Å3_per_formula_unit": 14.2, "static_permittivity_tensor": [[11.3, 0, 0.6], [0, 10.6, 0], [0.6, 0, 11.0]], "electronic_permittivity_tensor": [[5.77, 0, 0.08], [0, 5.76, 0], [0.08, 0, 5.79]], "born_charges_e": [{"site": "Sc", "mean": 3.05, "tensor": [[3.0, 0, 0.13], [0, 3.06, 0], [0.11, 0, 3.09]]}, {"site": "Ga1", "mean": 2.73, "tensor": [[2.77, 0, 0.05], [0, 2.69, 0], [0.05, 0, 2.71]]}, {"site": "Ga2", "mean": 2.76, "tensor": [[2.82, 0, 0.03], [0, 2.7, 0], [0, 0, 2.77]]}, {"site": "Ga3", "mean": 2.75, "tensor": [[2.81, 0, 0.04], [0, 2.69, 0], [0.08, 0, 2.74]]}, {"site": "N1", "mean": -2.81, "tensor": [[-2.82, 0, 0.06], [0, -2.68, 0], [0.08, 0, -2.94]]}, {"site": "N2", "mean": -2.76, "tensor": [[-2.82, 0, -0.07], [0, -2.67, 0], [-0.11, 0, -2.8]]}, {"site": "N3", "mean": -2.91, "tensor": [[-2.77, 0, -0.07], [0, -3.1, 0], [-0.03, 0, -2.85]]}, {"site": "N4", "mean": -2.8, "tensor": [[-2.98, 0, -0.18], [0, -2.69, 0], [-0.18, 0, -2.72]]}], "infrared_active_frequencies_cm-1": [140, 143, 160, 164, 165, 181, 312, 344, 364, 490, 502, 502, 530, 548, 553, 567, 591, 597, 642, 655, 700], "permittivity_that_each_adds": [0.0, 0.0, 0.0, 0.0, 0.0, 0.01, 0.0, 0.0, 0.01, 1.72, 0.9, 0.94, 0.06, 0.18, 0.08, 0.5, 0.36, 0.44, 0.01, 0.01, 0.01], "other_optical_frequencies_cm-1": [], "highest_polar_longitudinal_frequency_cm-1": 739}, "structure": {"cell": {"a": 11.922, "b": 3.263, "c": 5.664, "beta": 118.33}, "sites": [["Sc", "2a", 0, 0, 0], ["Ga", "2a", 0.2433, 0, 0.9038], ["Ga", "2a", 0.4974, 0, 0.4916], ["Ga", "2a", 0.7493, 0, 0.4161], ["N", "2a", 0.057, 0, 0.7067], ["N", "2a", 0.3067, 0, 0.3015], ["N", "2a", 0.5645, 0, 0.242], ["N", "2a", 0.8014, 0, 0.8011]], "relaxed_in": "r²SCAN", "starting_structure": "an ordered model of a disordered alloy, made by putting other elements into a structure from the Materials Project or the Crystallography Open Database and relaxing it with the learned potential PET-OMat"}, "ground_state": {"method": "r²SCAN", "program": "dft", "energy_above_hull_meV_per_atom": 135, "magnetic_order": "none"}, "notes_on_the_results": {"notes": ["The k-mesh may be coarse for the vibrations. It wasn't refined further, since a small error in their forces would change the static permittivity by under 4%.", "Of the 5.23 that the ions add to the mean permittivity, 1.72 comes from the vibration at 490 cm⁻¹ (kinetic energy 84% N and 15% Ga), 0.94 from that at 502 cm⁻¹ (85% N and 15% Ga) and 0.90 from that at 502 cm⁻¹ (86% N and 14% Ga). The polar vibrations' mean frequency, weighted by what each adds and taken over inverse squares, is 518 cm⁻¹.", "The lowest optical vibration's kinetic energy is 65% Ga, 20% Sc and 14% N, and the highest one's 99% N."], "on_the_method": {"known_error": "In our tests against measurements, in r²SCAN, electronic permittivities over 5, in transition metals' compounds, were typically 16% too high (12 crystals), and static ones under 20 in those compounds were 13% off (10, mostly measured at room temperature)."}}, "run_times": {"this_property": ["r²SCAN DFPT Γ-point phonons, permittivity and Born charges with their ground state (8 atoms, 160 k-points, further k-points of its own for the field's response): 17 s on 16 vCPUs (AMD EPYC)."]}}